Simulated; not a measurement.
{"series": "A free film of a compound in the phase monoclinic (P2₁/c) with (-111) faces, 5 layers of cations thick, at its crystal's own lattice, with 6 × (H2O taken up) on each face of the cell", "what_changes": "the compound", "about": "These values are gathered from the members' own records, and the series may have further members that aren't given here. A pair of members is compared in the methods that have both. The methods disagree on it if two put it in opposite orders, each by more than any stated margin, and it's otherwise too close to tell if one is within that margin. Signs are counted likewise. A percentage is null where the mean size is within the margin. Agreement between methods doesn't show that they're right.", "quantities": [{"quantity": "the mean surface energy of its two faces, against free H2O at 0 K, in J/m²", "methods_and_checks": ["Single points, in VASP unless another code is named, on r²SCAN+rVV10 structures that the learned potential PET-MAD searched, at 0 K with static nuclei. One-shot HSE06 is HSE06's energy and levels on r²SCAN+rVV10's orbitals, without self-consistency. r²SCAN+rVV10's adsorption energies of water, with no vibrations, against 10 heats measured on oxides' powders: 39% off on average (our mark is 25%), and 10 are too large in size; the changes between them are 59% off (mark 50%), and 26 of 33 go the right way. This missed our marks. r²SCAN+rVV10's adsorption energies of water and ammonia, with no vibrations, against 6 from thermal desorption off single faces of TiO2 and MgO: 24% off on average (our mark is 25%), and 5 are too large in size; the changes between them are 40% off (mark 50%), and 6 of 6 go the right way. This met our marks. r²SCAN+rVV10's surface energies with water, against 7 measured on powders: 62% off on average (our mark is 25%), and 0 are too large in size; the changes between them are 92% off (mark 50%), and 13 of 17 go the right way. This missed our marks. A search with twice the effort, from another seed, found a lower form, by over 0.02 J/m², in 3 of 34 films with an ending or moved ions that keep their phase. The largest gain was 0.09 J/m², or 8% of their mean surface energy. The records give the forms so found, but a film with no such start may have missed as much."], "members": [{"member": "HfO2", "note": "Some of its molecules are on no cation, and its levels depend on how those are turned, so they aren't compared.", "r²SCAN+rVV10": -0.966, "r²SCAN": -0.909, "PBEsol": -1.044, "LDA": -1.61, "one-shot HSE06": -0.682}, {"member": "ZrO2", "note": "Some of its molecules are on no cation, and its levels depend on how those are turned, so they aren't compared.", "r²SCAN+rVV10": -0.954, "r²SCAN": -0.896, "PBEsol": -1.019, "LDA": -1.568, "one-shot HSE06": -0.674}, {"member": "Hf0.5Zr0.5O2", "note": "Some of its molecules are on no cation, and its levels depend on how those are turned, so they aren't compared.", "r²SCAN+rVV10": -0.961, "r²SCAN": -0.903, "PBEsol": -1.032, "LDA": -1.589, "one-shot HSE06": -0.68}], "agreement": {"margin": 0.02, "all methods": {"on_each_member's_sign": {"agree": 3, "disagree": 0}, "on_each_pair's_order": {"agree": 0, "disagree": 0, "too_close_to_tell": 3}}, "r²SCAN against r²SCAN+rVV10": {"on_each_member's_sign": {"agree": 3, "disagree": 0}, "on_each_pair's_order": {"agree": 0, "disagree": 0, "too_close_to_tell": 3}, "mean_difference": 0.0577, "mean_absolute_difference_as_percent_of_the_mean_size": 6.0, "mean_absolute_difference_in_changes_between_members_as_percent_of_their_mean_size": null}, "PBEsol against r²SCAN+rVV10": {"on_each_member's_sign": {"agree": 3, "disagree": 0}, "on_each_pair's_order": {"agree": 0, "disagree": 0, "too_close_to_tell": 3}, "mean_difference": -0.0713, "mean_absolute_difference_as_percent_of_the_mean_size": 7.4, "mean_absolute_difference_in_changes_between_members_as_percent_of_their_mean_size": null}, "LDA against r²SCAN+rVV10": {"on_each_member's_sign": {"agree": 3, "disagree": 0}, "on_each_pair's_order": {"agree": 0, "disagree": 0, "too_close_to_tell": 3}, "mean_difference": -0.629, "mean_absolute_difference_as_percent_of_the_mean_size": 65.5, "mean_absolute_difference_in_changes_between_members_as_percent_of_their_mean_size": null}, "one-shot HSE06 against r²SCAN+rVV10": {"on_each_member's_sign": {"agree": 3, "disagree": 0}, "on_each_pair's_order": {"agree": 0, "disagree": 0, "too_close_to_tell": 3}, "mean_difference": 0.282, "mean_absolute_difference_as_percent_of_the_mean_size": 29.3, "mean_absolute_difference_in_changes_between_members_as_percent_of_their_mean_size": null}}}, {"quantity": "the film's energy over the compound's usual crystal, against free H2O at 0 K, in meV per cation", "methods_and_checks": ["Single points, in VASP unless another code is named, on r²SCAN+rVV10 structures that the learned potential PET-MAD searched, at 0 K with static nuclei. One-shot HSE06 is HSE06's energy and levels on r²SCAN+rVV10's orbitals, without self-consistency. r²SCAN+rVV10's adsorption energies of water, with no vibrations, against 10 heats measured on oxides' powders: 39% off on average (our mark is 25%), and 10 are too large in size; the changes between them are 59% off (mark 50%), and 26 of 33 go the right way. This missed our marks. r²SCAN+rVV10's adsorption energies of water and ammonia, with no vibrations, against 6 from thermal desorption off single faces of TiO2 and MgO: 24% off on average (our mark is 25%), and 5 are too large in size; the changes between them are 40% off (mark 50%), and 6 of 6 go the right way. This met our marks. r²SCAN+rVV10's surface energies with water, against 7 measured on powders: 62% off on average (our mark is 25%), and 0 are too large in size; the changes between them are 92% off (mark 50%), and 13 of 17 go the right way. This missed our marks. A search with twice the effort, from another seed, found a lower form, by over 0.02 J/m², in 3 of 34 films with an ending or moved ions that keep their phase. The largest gain was 0.09 J/m², or 8% of their mean surface energy. The records give the forms so found, but a film with no such start may have missed as much."], "members": [{"member": "HfO2", "note": "Some of its molecules are on no cation, and its levels depend on how those are turned, so they aren't compared.", "r²SCAN+rVV10": -262.5, "r²SCAN": -247.1, "PBEsol": -283.8, "LDA": -437.8, "one-shot HSE06": -185.5}, {"member": "ZrO2", "note": "Some of its molecules are on no cation, and its levels depend on how those are turned, so they aren't compared.", "r²SCAN+rVV10": -264.3, "r²SCAN": -248.2, "PBEsol": -282.4, "LDA": -434.4, "one-shot HSE06": -186.6}, {"member": "Hf0.5Zr0.5O2", "note": "Some of its molecules are on no cation, and its levels depend on how those are turned, so they aren't compared.", "r²SCAN+rVV10": -263.6, "r²SCAN": -247.9, "PBEsol": -283.3, "LDA": -436.1, "one-shot HSE06": -186.5}], "agreement": {"margin": 3.0, "all methods": {"on_each_member's_sign": {"agree": 3, "disagree": 0}, "on_each_pair's_order": {"agree": 0, "disagree": 0, "too_close_to_tell": 3}}, "r²SCAN against r²SCAN+rVV10": {"on_each_member's_sign": {"agree": 3, "disagree": 0}, "on_each_pair's_order": {"agree": 0, "disagree": 0, "too_close_to_tell": 3}, "mean_difference": 15.7, "mean_absolute_difference_as_percent_of_the_mean_size": 6.0, "mean_absolute_difference_in_changes_between_members_as_percent_of_their_mean_size": null}, "PBEsol against r²SCAN+rVV10": {"on_each_member's_sign": {"agree": 3, "disagree": 0}, "on_each_pair's_order": {"agree": 0, "disagree": 0, "too_close_to_tell": 3}, "mean_difference": -19.7, "mean_absolute_difference_as_percent_of_the_mean_size": 7.5, "mean_absolute_difference_in_changes_between_members_as_percent_of_their_mean_size": null}, "LDA against r²SCAN+rVV10": {"on_each_member's_sign": {"agree": 3, "disagree": 0}, "on_each_pair's_order": {"agree": 0, "disagree": 0, "too_close_to_tell": 3}, "mean_difference": -173.0, "mean_absolute_difference_as_percent_of_the_mean_size": 65.5, "mean_absolute_difference_in_changes_between_members_as_percent_of_their_mean_size": null}, "one-shot HSE06 against r²SCAN+rVV10": {"on_each_member's_sign": {"agree": 3, "disagree": 0}, "on_each_pair's_order": {"agree": 0, "disagree": 0, "too_close_to_tell": 3}, "mean_difference": 77.3, "mean_absolute_difference_as_percent_of_the_mean_size": 29.3, "mean_absolute_difference_in_changes_between_members_as_percent_of_their_mean_size": null}}}, {"quantity": "the energy of the change from the bare film, against free H2O at 0 K, in eV for each (H2O taken up)", "methods_and_checks": ["Single points, in VASP unless another code is named, on r²SCAN+rVV10 structures that the learned potential PET-MAD searched, at 0 K with static nuclei. One-shot HSE06 is HSE06's energy and levels on r²SCAN+rVV10's orbitals, without self-consistency. r²SCAN+rVV10's adsorption energies of water, with no vibrations, against 10 heats measured on oxides' powders: 39% off on average (our mark is 25%), and 10 are too large in size; the changes between them are 59% off (mark 50%), and 26 of 33 go the right way. This missed our marks. r²SCAN+rVV10's adsorption energies of water and ammonia, with no vibrations, against 6 from thermal desorption off single faces of TiO2 and MgO: 24% off on average (our mark is 25%), and 5 are too large in size; the changes between them are 40% off (mark 50%), and 6 of 6 go the right way. This met our marks. r²SCAN+rVV10's surface energies with water, against 7 measured on powders: 62% off on average (our mark is 25%), and 0 are too large in size; the changes between them are 92% off (mark 50%), and 13 of 17 go the right way. This missed our marks. A search with twice the effort, from another seed, found a lower form, by over 0.02 J/m², in 3 of 34 films with an ending or moved ions that keep their phase. The largest gain was 0.09 J/m², or 8% of their mean surface energy. The records give the forms so found, but a film with no such start may have missed as much."], "members": [{"member": "HfO2", "note": "Some of its molecules are on no cation, and its levels depend on how those are turned, so they aren't compared.", "r²SCAN+rVV10": -1.119, "r²SCAN": -0.984, "PBEsol": -1.007, "LDA": -1.362, "one-shot HSE06": -0.821}, {"member": "ZrO2", "note": "Some of its molecules are on no cation, and its levels depend on how those are turned, so they aren't compared.", "r²SCAN+rVV10": -1.07, "r²SCAN": -0.94, "PBEsol": -0.97, "LDA": -1.321, "one-shot HSE06": -0.793}, {"member": "Hf0.5Zr0.5O2", "note": "Some of its molecules are on no cation, and its levels depend on how those are turned, so they aren't compared.", "r²SCAN+rVV10": -1.093, "r²SCAN": -0.96, "PBEsol": -0.987, "LDA": -1.34, "one-shot HSE06": -0.806}], "agreement": {"margin": 0.03, "all methods": {"on_each_member's_sign": {"agree": 3, "disagree": 0}, "on_each_pair's_order": {"agree": 0, "disagree": 0, "too_close_to_tell": 3}}, "r²SCAN against r²SCAN+rVV10": {"on_each_member's_sign": {"agree": 3, "disagree": 0}, "on_each_pair's_order": {"agree": 1, "disagree": 0, "too_close_to_tell": 2}, "mean_difference": 0.133, "mean_absolute_difference_as_percent_of_the_mean_size": 12.1, "mean_absolute_difference_in_changes_between_members_as_percent_of_their_mean_size": 10.2}, "PBEsol against r²SCAN+rVV10": {"on_each_member's_sign": {"agree": 3, "disagree": 0}, "on_each_pair's_order": {"agree": 1, "disagree": 0, "too_close_to_tell": 2}, "mean_difference": 0.106, "mean_absolute_difference_as_percent_of_the_mean_size": 9.7, "mean_absolute_difference_in_changes_between_members_as_percent_of_their_mean_size": 24.5}, "LDA against r²SCAN+rVV10": {"on_each_member's_sign": {"agree": 3, "disagree": 0}, "on_each_pair's_order": {"agree": 1, "disagree": 0, "too_close_to_tell": 2}, "mean_difference": -0.247, "mean_absolute_difference_as_percent_of_the_mean_size": 22.6, "mean_absolute_difference_in_changes_between_members_as_percent_of_their_mean_size": 16.3}, "one-shot HSE06 against r²SCAN+rVV10": {"on_each_member's_sign": {"agree": 3, "disagree": 0}, "on_each_pair's_order": {"agree": 0, "disagree": 0, "too_close_to_tell": 3}, "mean_difference": 0.287, "mean_absolute_difference_as_percent_of_the_mean_size": 26.3, "mean_absolute_difference_in_changes_between_members_as_percent_of_their_mean_size": 42.9}}}, {"quantity": "the mean surface stress, in N/m", "methods_and_checks": ["Single points, in VASP unless another code is named, on r²SCAN+rVV10 structures that the learned potential PET-MAD searched, at 0 K with static nuclei. One-shot HSE06 is HSE06's energy and levels on r²SCAN+rVV10's orbitals, without self-consistency. It hasn't been checked against measurements. A search with twice the effort, from another seed, found a lower form, by over 0.02 J/m², in 3 of 34 films with an ending or moved ions that keep their phase. The largest gain was 0.09 J/m², or 8% of their mean surface energy. The records give the forms so found, but a film with no such start may have missed as much."], "members": [{"member": "HfO2", "note": "Some of its molecules are on no cation, and its levels depend on how those are turned, so they aren't compared.", "r²SCAN+rVV10": 1.34}, {"member": "ZrO2", "note": "Some of its molecules are on no cation, and its levels depend on how those are turned, so they aren't compared.", "r²SCAN+rVV10": 1.36}, {"member": "Hf0.5Zr0.5O2", "note": "Some of its molecules are on no cation, and its levels depend on how those are turned, so they aren't compared.", "r²SCAN+rVV10": 1.34}]}]}